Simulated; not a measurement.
{"formula": "RbNaNpBr6", "space_group": "P-31c", "property": "electric field gradients and quadrupole couplings", "method": {"name": "r²SCAN+U (U = 1 eV on Np)", "program": "dft", "known_error": "In our tests on 74 crystals, none a known magnet or with a U, 83 quadrupole couplings lay typically 10% from the measured ones, but small ones can be far off, and in four salts with nearly degenerate d orbitals Fe's Mössbauer splittings were mostly 1.6 to 3 times too large."}, "notes": ["The gradients are for atoms at rest. Vzz is the tensor's principal value of largest size. A coupling is the size of eQVzz/h, for the isotope's tabulated quadrupole moment Q (Stone, IAEA, INDC(NDS)-0833, 2021).", "Spin–orbit coupling is left out, which can move the gradients at and beside Np. In our tests it moved some heavy elements' by next to nothing, and Bi's in Bi₂Se₃ by over half.", "The gradients are those of the magnetic state, whose order, uneven filling of the orbitals or slight distortion can give a site a gradient or an asymmetry that the structure's symmetry forbids. Where it makes a site's atoms differ, the largest is given. An NQR line leaves out the hyperfine field of that order, which would split it.", "The remaining notes are on the crystal's structure and ground state.", "The ground state's moments on neptunium are the spins alone, without the orbital moments that spin–orbit coupling brings. The real moments on neptunium, and their order, may be quite different, or they may vanish.", "With spin–orbit coupling a gap in r²SCAN+U is usually too narrow, so it needn't be nearer the real one than the gap without.", "r²SCAN+U can choose the wrong magnetic order, or give one to a crystal that really has none."], "caution": "The crystal's structure or ground state is in some doubt; see the notes after the results.", "structure": {"cell": {"a": 7.468, "c": 14.816}, "sites": [["Rb", "2b", 0, 0, 0], ["Na", "2c", "1/3", "2/3", 0.25], ["Np", "2d", "2/3", "1/3", 0.25], ["Br", "12i", 0.0192, 0.3753, 0.6414]], "relaxed_in": "r²SCAN+U (U = 1 eV on Np)", "starting_structure": "a calculated one from the Alexandria database"}, "values": {"sites": {"Rb": {"Vzz_1e21_V_per_m2": -0.94, "asymmetry": 0.0, "isotope": "87Rb", "quadrupole_coupling_size_MHz": 3.03, "highest_NQR_line_MHz": 1.51}, "Na": {"Vzz_1e21_V_per_m2": 0.102, "asymmetry": 0.0, "isotope": "23Na", "quadrupole_coupling_size_MHz": 0.256, "highest_NQR_line_MHz": 0.128}, "Np": {"Vzz_1e21_V_per_m2": null}, "Br": {"Vzz_1e21_V_per_m2": 11.6, "asymmetry": 0.4, "Vzz_axis": "towards a neighbouring Np", "isotope": "79Br", "quadrupole_coupling_size_MHz": 86.8, "highest_NQR_line_MHz": 44.5}}}, "ground_state": {"method": "r²SCAN+U", "program": "dft", "energy_above_hull_meV_per_atom": 6, "magnetic_order": "ferromagnetic", "kind_of_order_is_decided_in_this_method": false}, "notes_on_the_results": {"notes": ["In 10²¹ V/m², Vzz comes out as −1.22 (asymmetry 0.00) at Np. That isn't given as a value, since the f shell may be partly filled, and this calculation can't be relied on for which of its orbitals are filled.", "By Löwdin's projections, Br's p orbital along the axis of Vzz holds 1.72 electrons, and the two across it 1.86 each on average. These counts move charge from anions to cations, so they compare only between sites with like neighbours, and to about 0.03 electron. In our tests an imbalance of under 0.2 electron followed the gradient poorly.", "The remaining notes are on the crystal's structure and ground state.", "The magnetic order is undecided, since the lowest states are too close to rank with confidence. The spins lie 7.5 Å or more apart and hardly couple, so they would be paramagnetic at all but the lowest temperatures.", "The gap depends on the order: in r²SCAN+U and on the same k-points, another state, with opposed spins and no net moment, has a gap that is 0.08 eV wider.", "The electrons with a U may settle in several states, and this is the lowest that a search found in this cell."]}, "run_times": {"this_property": ["r²SCAN+U single point with electric field gradients (18 atoms, 75 k-points, spin-polarised): 16 s on 16 vCPUs (AMD EPYC).", "r²SCAN+U single point (18 atoms, 75 k-points, spin-polarised): 21 s on 16 vCPUs (AMD EPYC).", "Together these used 9.9 vCPU-minutes."]}}